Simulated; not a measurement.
{"material": "amorphous Si₇₈P₂₂ oxide", "family": "silicate glasses and oxynitrides", "design": {"base": "Si", "second": "P", "second_percent": 22, "third": null, "third_percent": 0, "fourth": null, "fourth_percent": 0, "nitrogen": 0}, "nominal_atomic_percent": {"O": 67.85, "P": 7.07, "Si": 25.08}, "method": "The learned potential PET-MAD-S 1.6 cooled 6 melts of about 100 atoms (starting temperature 4400 to 4500 K) at 96 to 99 K/ps, with its pressure corrected to DFT's, to 45% of their starting temperature, and then to 300 K in a few ps. r²SCAN+rVV10 then relaxed each glass's atoms and volume at 0 K. Springs kept the hot anions from pairing. So fast a quench leaves more disorder than a real glass has, and the composition may really crystallise or unmix. VASP then calculated the cells in r²SCAN+rVV10 at one k-point, without spin. A cell counts as relaxed if no force is over 0.15 eV/Å. A learned potential proposes how the ions follow a strain or a field, and directions in which it slides are pinned. That can leave one cell's modulus a fifth too high. The moduli are Voigt's averages, an upper bound. Neighbours are counted within 1.32 times the cation's usual distance to its three nearest anions, and their means are over the cations. The mean bond length averages each kind of bond's median. The formation energy is from the elements' crystals and molecules, whose runs had their own cutoff and k-meshes, with no correction. The electrons' responses are plain r²SCAN's. The spectrum is of independent electrons on a finer mesh, with the empty bands raised by HSE06's shift. Tauc's line is fitted where α is 30,000 to 200,000 per cm, and no gap is given where it ends well below the cells' lowest transitions. The index is at 633 nm, from ε∞ in a finite field, with that spectrum's dispersion.", "check_against_measurements": {"summary": "Against measurements on dense films and bulk glasses of oxides and oxynitrides, this method's mean error, and its root-mean-square error in a change, were: density 1% low and 5% (45 cases); Young's modulus 18% low and 21% (29 cases); index 1% high and 3% (34 cases); dielectric constant κ 3% low and 37% (76 cases); Tauc gap 13% low and 23% (31 cases, and 1 with no value). Over amorphous materials of all sorts, they were 1% high and 2% for 50 bond lengths, and 1% high and 13% for 53 coordination numbers. No formation energy or thermal conductivity was compared.", "properties": {"density": {"bar": "met", "least_change_taken_as_resolved": "12%"}, "Young's modulus": {"bar": "missed, with an error in a change of 21% (23% among films), against a bar of 11% and 64% for predicting no change", "least_change_taken_as_resolved": "26%"}, "refractive index": {"bar": "missed, with an error in a change of 4.1% among films, against a bar of 3.5% and 19% for predicting no change", "least_change_taken_as_resolved": "7%"}, "dielectric constant κ": {"bar": "missed, with an error in a change of 37% (45% among films), against a bar of 15% and 90% for predicting no change", "least_change_taken_as_resolved": "57%"}, "Tauc gap": {"bar": "missed, with an error in a change of 23%, against a bar of 9% and 39% for predicting no change", "least_change_taken_as_resolved": "26%"}, "mean bond length": {"bar": "missed, with an error in a change of 2.7% among films, against a bar of 2% and 22% for predicting no change", "least_change_taken_as_resolved": "4%"}, "mean coordination number": {"bar": "missed, with an error in a change of 13% (15% among films), against a bar of 10% and 69% for predicting no change", "least_change_taken_as_resolved": "17%"}}}, "density_g_per_cm3": {"mean": 2.326, "standard_error": 0.035, "cells": 6}, "youngs_modulus_gpa": {"mean": 61.251, "standard_error": 2.245, "cells": 6}, "refractive_index": {"mean": 1.479, "standard_error": 0.01, "cells": 4}, "static_dielectric_constant": {"mean": 4.024, "standard_error": 0.135, "cells": 4}, "tauc_gap_ev": {"mean": 7.889, "standard_error": 0.054, "cells": 4}, "mean_coordination": {"mean": 4.031, "standard_error": 0.011, "cells": 6}, "mean_bond_length_angstrom": {"mean": 1.603, "standard_error": 0.002, "cells": 6}, "formation_energy_ev_per_atom": {"mean": -2.797, "standard_error": 0.009, "cells": 6}, "reuss_lower_bound_on_youngs_modulus_gpa": 52.639, "neighbours": {"O": {"P": {"number": 0.415, "median_distance_angstrom": 1.55}, "Si": {"number": 1.496, "median_distance_angstrom": 1.618}}, "P": {"O": {"number": 4.024, "median_distance_angstrom": 1.55}}, "Si": {"O": {"number": 4.033, "median_distance_angstrom": 1.618}}}, "spectrum": {"note": "Near and below the gap it includes the defect states that so fast a quench leaves.", "photon_energy_ev": [6.9, 7.4, 7.9, 8.4, 8.9, 9.4, 9.9, 10.4, 10.9], "epsilon_2": [0.006, 0.021, 0.05, 0.096, 0.195, 0.428, 0.819, 1.116, 1.539]}, "notes_on_the_results": {"remarks": ["HSE06's highest filled and lowest empty levels at Γ, which may be a defect's, lie 6.43, 5.73, 6.47, 5.75 eV apart in the cells. It puts the six levels on each side of the gap 1.14 eV further apart, on average, than r²SCAN does.", "Tauc's line is fitted to the cells' mean r²SCAN spectrum of independent electrons, raised by that much, where α is 30,000 to 200,000 cm⁻¹. α first reaches 10,000 cm⁻¹ at 7.75 eV and 100,000 cm⁻¹ at 9.35 eV.", "The cells' own indices are 1.491, 1.448, 1.490, 1.486, and those cells' mean density is 2.304 g/cm³."]}, "run_times": ["melt and quench on the learned potential PET-MAD-S 1.6, 6 runs (96 to 103 atoms): 3,250 to 7,016 s each on 4 vCPUs (AMD EPYC, Intel Xeon).", "r²SCAN+rVV10 relaxation in VASP, 6 runs (96 to 103 atoms): 324 to 518 s each on 16 vCPUs (AMD EPYC, Intel Xeon).", "r²SCAN response to a field in VASP, 4 runs (96 to 103 atoms): 623 to 1,949 s each on 16 vCPUs (AMD EPYC, Intel Xeon).", "r²SCAN response to a field in VASP (again, by damped steps, as the Born charges had missed their sum rule), 3 runs (99 to 103 atoms): 948 to 2,749 s each on 16 vCPUs (AMD EPYC, Intel Xeon).", "r²SCAN+rVV10 force constants in VASP, 4 runs (96 to 103 atoms): 485 to 705 s each on 16 vCPUs (AMD EPYC, Intel Xeon).", "r²SCAN+rVV10 elastic constants in VASP, 6 runs (96 to 103 atoms): 597 to 1,178 s each on 16 vCPUs (AMD EPYC).", "HSE06 levels in VASP, 4 runs (96 to 103 atoms): 113 to 207 s each on 16 vCPUs (AMD EPYC, Intel Xeon).", "r²SCAN optical spectrum in VASP, 4 runs (96 to 103 atoms): 426 to 812 s each on 16 vCPUs (AMD EPYC, Intel Xeon)."]}